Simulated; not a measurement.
{"property": "hyperfine couplings of a paramagnetic defect, as ESR and ENDOR would see them", "host": "quartz-type GeO₂", "formula": "GeO2", "defect": "a vacancy of O next to an interstitial H", "symbol": "v_O–H_i", "charge": 0, "spin_S": "1/2", "method": "Every coupling is calculated by DFT, and not measured, in the plane-wave PAW program VASP 6.6.1 (a patched build), with the tensors as in Szász, Hornos, Marsman and Gali (Phys. Rev. B 88, 075202). Each is under its method's name: the screened hybrid HSE06; DD-PBE0, an unscreened hybrid with a share of 1/ε∞ = 0.339 of exact exchange (with ε∞ from r²SCAN in our DFT code); the meta-GGA r²SCAN; or the GGA PBEsol. With less exact exchange a trapped carrier tends to spread further. The cell has 126 sites, on r²SCAN's lattice from our DFT code, with the Γ point alone, a cutoff of 400 eV and the PAW files Ge_d_GW, H and O. The starting structure and the spin came from an earlier search over sites, shapes and spins, in r²SCAN and HSE06 in our DFT code. HSE06 relaxed it at that spin, aiming at forces under 0.05 eV/Å. Each method was then made self-consistent at that one structure and spin, from HSE06's orbitals. The contact term includes VASP's perturbative term for the core's polarisation at O, which VASP finds with a GGA's potential in every method. It leaves out the frozen core's polarisation at Ge. The calculation is scalar-relativistic, with no spin–orbit coupling, and so has no g shift and no orbital term. It has no vibrations either. Nuclear spins, moments and abundances are from EasySpin's table, after Stone (IAEA INDC(NDS)-0658 and 0650).", "lab_check": "For nuclei other than transition-metal guests' own, the method passed its check against 73 measured couplings of 45 centres: HSE06's median error in a coupling's size was 7%, with 65 within 30%. DD-PBE0's was 7%, r²SCAN's 10% and PBEsol's 19%. HSE06's median error in 16 measured quadrupole couplings' sizes was 8%, and 58 of 71 centres had the point group of their source's model. Signs weren't checked, and many of the measured values were read from abstracts or from others' tables. Another 8 measured centres have no finished calculation.", "known_error": "In tests in HSE06 on a few centres, the largest coupling of the atom with the most spin changed by up to 7% in a cell twice as large (5 centres, in SiC, AlN, Si₃N₄ and HfO₂), by up to 3% with a higher cutoff and finer grids (9 centres), and by under 1% when relaxed further (10). In the first two of those tests, weaker couplings changed by up to 11% and 6%. All of those were at the Γ point. For five more centres in smaller cells of InGaZnO₄, In₂O₃ and ZnO, three of them at a mean-value point, the higher cutoff and finer grids changed none by over 4%. In narrower gaps the spin reaches further, and the errors are larger: for Se⁺ in Si, in PBEsol, 512 sites on a mesh changed the nearest Si's coupling by about 20%, and a weaker one by over a factor of two. Each PAW file was tested on a few small radicals or free ions, against all-electron X2C in PySCF in the same functional, with the coupling's operator by our own code. Each isotope below has VASP's error in a for the worst test with s-like spin, and for the worst with pure p or d spin, whose a comes from polarisation alone, where there was such a test. Those errors are percentages of the all-electron HSE06 value, and a positive one lies on the side away from zero. With p or d spin, much of r²SCAN's and PBEsol's difference from HSE06 in a is this error in the core's treatment, so b and the atoms' spins compare the functionals more fairly. The field gradients weren't tested in that way. Quadrupole couplings of B, Zn, Ga, Ge and In may be somewhat off. Searching 61 defects again, with three times the random moves, found a lower state at 7 of their 183 stable charges (4%).", "definitions": "Couplings are for H = S·A·I, with the state's whole spin S, and include the sign of the isotope's magnetic moment. The isotropic part a is the contact term. The axial part b is half of the dipolar principal value of largest size, so an axial tensor has a + 2b along its axis and a − b across it. At g = 2, 28.0 MHz splits a line by 1 mT. Vzz is the electric field gradient's principal value of largest size, and η is |Vxx − Vyy|/|Vzz|. In the methods other than HSE06, b and Vzz are from the principal values whose axes lie nearest to HSE06's. An atom's spin is the net spin, in electrons, of all the space that is nearer to it than to any other atom, so a vacancy's is shared among its neighbours. The parts by angular momentum are those within its PAW sphere, which misses much of a diffuse orbital and can take in some of a neighbour's. Places are in Å from the defect's middle. They and the axes are in the Cartesian frame of the primitive cell below. A small v is a vacancy.", "notes": ["In the search this charge was never the lowest, at any Fermi level in the gap, so it would be seen only out of equilibrium, as after light or irradiation."], "structure_in_HSE06": {"in_words": "One H lies between the sites, with 1 O at 0.98 Å. A 2-fold site of O is empty, 2.67 Å from the H.", "atoms_as_element_x_y_z_spin": ["H -0.38 0.41 1.21 0.00", "O -0.41 -0.56 1.34 0.02", "Ge 0.84 -1.45 -0.19 0.20", "Ge 1.22 0.82 -1.74 0.38", "O -0.40 2.43 0.81 0.00", "Ge -2.01 -1.01 2.04 0.00"]}, "spin_on_all_atoms_by_element": {"HSE06": {"Ge": 0.61, "H": 0.0, "O": 0.39}, "DD-PBE0": {"Ge": 0.62, "H": 0.0, "O": 0.38}, "r²SCAN": {"Ge": 0.6, "H": 0.0, "O": 0.4}, "PBEsol": {"Ge": 0.57, "H": 0.0, "O": 0.42}}, "isotopes": {"¹H": {"I": "1/2", "γ/2π_MHz/T": 42.577, "natural_abundance_percent": 99.9885, "tests_on_radicals": {"with s-like spin": {"all_electron_a_in_HSE06_MHz": 1440, "VASP's_error_percent": {"HSE06": 0, "r²SCAN": 1, "PBEsol": 0}}}}, "⁷³Ge": {"I": "9/2", "γ/2π_MHz/T": -1.49, "Q_barn": -0.19, "natural_abundance_percent": 7.73, "tests_on_radicals": {"with s-like spin": {"all_electron_a_in_HSE06_MHz": -209, "VASP's_error_percent": {"HSE06": -3, "r²SCAN": -4, "PBEsol": 0}}, "with pure p spin": {"all_electron_a_in_HSE06_MHz": -60.2, "VASP's_error_percent": {"HSE06": -12, "r²SCAN": -18, "PBEsol": 1}}, "VASP's_error_in_b_in_HSE06_percent": -1}}, "¹⁷O": {"I": "5/2", "γ/2π_MHz/T": -5.774, "Q_barn": -0.0256, "natural_abundance_percent": 0.038, "tests_on_radicals": {"with s-like spin": {"all_electron_a_in_HSE06_MHz": -275, "VASP's_error_percent": {"HSE06": 3, "r²SCAN": 15, "PBEsol": 6}}, "with pure p spin": {"all_electron_a_in_HSE06_MHz": -58.8, "VASP's_error_percent": {"HSE06": 5, "r²SCAN": 69, "PBEsol": 19}}, "VASP's_error_in_b_in_HSE06_percent": 2}}}, "about_the_shells": "No symmetry was imposed on the runs. The approximate point group has those of the crystal's operations that keep the nearby atoms within 0.07 Å (0.2 Å in a flexible network, if its bonds match), and the main spins and their couplings within 15%, in HSE06 or on a mesh if one was run. Spins and tensors are averaged over it, since the supercell and its k-point often have less symmetry than the defect. Where they split like nuclei by more than that, the group found is too low. A shell is the nuclei of one element that lie about as far from the defect's middle and whose principal values match within about 5% of the largest, by symmetry or by chance. Its values are their mean, and its place, neighbours and axis are those of one of them. Only the defect's own atoms, those with the most spin and the most strongly coupled are given, and none that lies nearly as close to the defect's image in the next cell. The values are for one frozen structure, whose spin can be gathered on fewer atoms than ESR finds. A real centre that hops or tunnels between like distortions shows their average, and one on another of the host's sites may differ.", "approximate_point_group": "C1", "shells": [{"nucleus": "¹H", "count": 1, "role": "the defect's own", "place_Å": "-0.38 0.41 1.21", "from_the_nearest_atom_with_the_most_spin_Å": 3.39, "neighbours": "1 O at 0.98 Å", "spin_on_each_atom": {"HSE06": 0.003, "DD-PBE0": 0.003, "r²SCAN": 0.003, "PBEsol": 0.004}, "isotropic_a_MHz": {"HSE06": -1.27, "DD-PBE0": -1.4, "r²SCAN": -1.23, "PBEsol": -0.96}, "axial_b_MHz": {"HSE06": -1.65, "DD-PBE0": -1.66, "r²SCAN": -1.62, "PBEsol": -1.65}, "principal_values_in_HSE06_MHz": [-4.58, 1.86, -1.09]}, {"nucleus": "⁷³Ge", "count": 1, "role": "the one with the most spin in HSE06", "place_Å": "1.22 0.82 -1.74", "neighbours": "3 O at 1.79 to 1.81 Å", "spin_on_each_atom": {"HSE06": 0.384, "DD-PBE0": 0.394, "r²SCAN": 0.37, "PBEsol": 0.337}, "spin_in_its_sphere_in_HSE06": {"s": 0.188, "p": 0.104, "d": 0.002}, "isotropic_a_MHz": {"HSE06": -679, "DD-PBE0": -702, "r²SCAN": -658, "PBEsol": -606}, "axial_b_MHz": {"HSE06": -12.6, "DD-PBE0": -13.3, "r²SCAN": -12.1, "PBEsol": -10.1}, "principal_values_in_HSE06_MHz": [-704, -667, -666], "axis_of_b_in_HSE06": "0.78 0.62 -0.12", "quadrupole_coupling_eQVzz/h_MHz": {"HSE06": 34.8, "DD-PBE0": 36.7, "r²SCAN": 34.1, "PBEsol": 28.5}, "η_in_HSE06": 0.21}, {"nucleus": "⁷³Ge", "count": 1, "place_Å": "0.84 -1.45 -0.19", "from_the_nearest_atom_with_the_most_spin_Å": 2.78, "neighbours": "3 O at 1.78 to 2.17 Å", "spin_on_each_atom": {"HSE06": 0.205, "DD-PBE0": 0.205, "r²SCAN": 0.206, "PBEsol": 0.201}, "spin_in_its_sphere_in_HSE06": {"s": 0.168, "p": 0.023, "d": 0.003}, "isotropic_a_MHz": {"HSE06": -623, "DD-PBE0": -641, "r²SCAN": -613, "PBEsol": -574}, "axial_b_MHz": {"HSE06": -2.81, "DD-PBE0": -2.89, "r²SCAN": -3.06, "PBEsol": -2.71}, "principal_values_in_HSE06_MHz": [-629, -622, -619], "axis_of_b_in_HSE06": "0.07 0.73 -0.68", "quadrupole_coupling_eQVzz/h_MHz": {"HSE06": -103, "DD-PBE0": -106, "r²SCAN": -98.7, "PBEsol": -93.2}, "η_in_HSE06": 0.55}, {"nucleus": "¹⁷O", "count": 1, "place_Å": "0.46 2.38 -2.18", "from_the_nearest_atom_with_the_most_spin_Å": 1.79, "neighbours": "2 Ge at 1.73 to 1.79 Å", "spin_on_each_atom": {"HSE06": 0.085, "DD-PBE0": 0.085, "r²SCAN": 0.086, "PBEsol": 0.085}, "spin_in_its_sphere_in_HSE06": {"s": 0.012, "p": 0.06}, "isotropic_a_MHz": {"HSE06": -111, "DD-PBE0": -114, "r²SCAN": -114, "PBEsol": -104}, "core's_part_of_a_in_HSE06_MHz": 8.38, "axial_b_MHz": {"HSE06": -12.6, "DD-PBE0": -12.8, "r²SCAN": -12.8, "PBEsol": -11.8}, "principal_values_in_HSE06_MHz": [-136, -98.2, -98.0], "axis_of_b_in_HSE06": "-0.02 1.00 0.02", "quadrupole_coupling_eQVzz/h_MHz": {"HSE06": -7.28, "DD-PBE0": -7.31, "r²SCAN": -7.05, "PBEsol": -7.05}, "η_in_HSE06": 0.54}, {"nucleus": "¹⁷O", "count": 1, "place_Å": "2.12 -1.98 0.92", "from_the_nearest_atom_with_the_most_spin_Å": 3.97, "neighbours": "2 Ge at 1.73 to 1.78 Å", "spin_on_each_atom": {"HSE06": 0.062, "DD-PBE0": 0.061, "r²SCAN": 0.063, "PBEsol": 0.066}, "spin_in_its_sphere_in_HSE06": {"s": 0.007, "p": 0.048}, "isotropic_a_MHz": {"HSE06": -62.7, "DD-PBE0": -64.0, "r²SCAN": -63.2, "PBEsol": -58.8}, "core's_part_of_a_in_HSE06_MHz": 7.47, "axial_b_MHz": {"HSE06": -10.5, "DD-PBE0": -10.4, "r²SCAN": -10.8, "PBEsol": -10.5}, "principal_values_in_HSE06_MHz": [-83.6, -52.6, -51.8], "axis_of_b_in_HSE06": "-0.49 0.62 -0.61", "quadrupole_coupling_eQVzz/h_MHz": {"HSE06": -6.94, "DD-PBE0": -6.98, "r²SCAN": -6.66, "PBEsol": -6.66}, "η_in_HSE06": 0.55}, {"nucleus": "¹⁷O", "count": 1, "place_Å": "-0.07 -2.99 -0.36", "from_the_nearest_atom_with_the_most_spin_Å": 4.25, "neighbours": "2 Ge at 1.74 to 1.79 Å", "spin_on_each_atom": {"HSE06": 0.066, "DD-PBE0": 0.065, "r²SCAN": 0.067, "PBEsol": 0.07}, "spin_in_its_sphere_in_HSE06": {"s": 0.006, "p": 0.052}, "isotropic_a_MHz": {"HSE06": -55.5, "DD-PBE0": -56.4, "r²SCAN": -56.8, "PBEsol": -53.1}, "core's_part_of_a_in_HSE06_MHz": 8.38, "axial_b_MHz": {"HSE06": -11.3, "DD-PBE0": -11.3, "r²SCAN": -11.6, "PBEsol": -11.4}, "principal_values_in_HSE06_MHz": [-78.1, -44.7, -43.6], "axis_of_b_in_HSE06": "0.37 0.89 -0.27", "quadrupole_coupling_eQVzz/h_MHz": {"HSE06": -6.53, "DD-PBE0": -6.58, "r²SCAN": -6.25, "PBEsol": -6.24}, "η_in_HSE06": 0.59}, {"nucleus": "¹⁷O", "count": 1, "place_Å": "2.38 0.53 -3.10", "from_the_nearest_atom_with_the_most_spin_Å": 1.81, "neighbours": "2 Ge at 1.72 to 1.81 Å", "spin_on_each_atom": {"HSE06": 0.065, "DD-PBE0": 0.065, "r²SCAN": 0.065, "PBEsol": 0.067}, "spin_in_its_sphere_in_HSE06": {"s": 0.005, "p": 0.054}, "isotropic_a_MHz": {"HSE06": -37.7, "DD-PBE0": -39.2, "r²SCAN": -39.1, "PBEsol": -35.1}, "core's_part_of_a_in_HSE06_MHz": 8.88, "axial_b_MHz": {"HSE06": -11.4, "DD-PBE0": -11.5, "r²SCAN": -11.4, "PBEsol": -11.0}, "principal_values_in_HSE06_MHz": [-60.6, -26.7, -25.9], "axis_of_b_in_HSE06": "0.79 0.29 -0.54", "quadrupole_coupling_eQVzz/h_MHz": {"HSE06": -6.95, "DD-PBE0": -7.0, "r²SCAN": -6.69, "PBEsol": -6.69}, "η_in_HSE06": 0.72}, {"nucleus": "¹⁷O", "count": 1, "place_Å": "-0.41 -0.56 1.34", "from_the_nearest_atom_with_the_most_spin_Å": 3.75, "neighbours": "1 H at 0.98 Å and 2 Ge at 1.80 to 2.17 Å", "spin_on_each_atom": {"HSE06": 0.019, "DD-PBE0": 0.018, "r²SCAN": 0.018, "PBEsol": 0.021}, "spin_in_its_sphere_in_HSE06": {"s": 0.004, "p": 0.011}, "isotropic_a_MHz": {"HSE06": -39.3, "DD-PBE0": -38.7, "r²SCAN": -39.2, "PBEsol": -41.1}, "core's_part_of_a_in_HSE06_MHz": 1.2, "axial_b_MHz": {"HSE06": -2.54, "DD-PBE0": -2.57, "r²SCAN": -2.46, "PBEsol": -2.66}, "principal_values_in_HSE06_MHz": [-44.4, -36.9, -36.7], "axis_of_b_in_HSE06": "-0.40 0.53 0.75", "quadrupole_coupling_eQVzz/h_MHz": {"HSE06": 8.29, "DD-PBE0": 8.32, "r²SCAN": 8.17, "PBEsol": 7.96}, "η_in_HSE06": 0.56}], "agreement_between_methods": {"about": "Each is against HSE06. The overlap is 1 − Σ|s − s′|/Σ(|s| + |s′|) over all atoms, and is 1 where their spins are the same. The counts and the mean are over the shells above that have a principal value of 5 MHz or more in HSE06, and the mean is of the changes' sizes, in the principal value whose axis lies nearest to that of HSE06's largest.", "DD-PBE0": {"overlap_of_the_atoms'_spins": 0.99, "shells_with_the_same_sign_of_a": "7 of 7", "same_strongest_shell": true, "mean_change_in_the_largest_principal_value_percent": 2}, "r²SCAN": {"overlap_of_the_atoms'_spins": 0.98, "shells_with_the_same_sign_of_a": "7 of 7", "same_strongest_shell": true, "mean_change_in_the_largest_principal_value_percent": 2}, "PBEsol": {"overlap_of_the_atoms'_spins": 0.95, "shells_with_the_same_sign_of_a": "7 of 7", "same_strongest_shell": true, "mean_change_in_the_largest_principal_value_percent": 6}}, "host_crystal": {"space_group": "P3_121", "primitive_cell_Å": ["4.9873 0.0000 0.0000", "-2.4936 4.3191 0.0000", "0.0000 0.0000 5.6746"], "supercell_matrix": [[0, 1, -2], [2, -1, 0], [-3, -2, 0]], "nearest_image_Å": 12.4}, "run_times": ["a rough start in PBEsol or PBEsol+U, an HSE06 relaxation, and the couplings in HSE06 and then in the three other methods, in VASP (126 atoms): 5,542 s on 16 vCPUs (AMD EPYC)."]}